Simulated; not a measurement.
{"formula": "NaLiAg2I4", "space_group": "I-4", "property": "orbital make-up of the electronic states", "method": {"name": "r²SCAN+rVV10, with Löwdin's projections of the states", "program": "our DFT code", "known_error": "In our tests on 61 crystals, our DFT code and VASP agreed within 0.05 eV on a centre and 1 point on a share nine times in ten, but another choice of orbitals often changes a share by 10 to 60% of itself, and typically moves a centre by 0.1 eV, or by 0.3 for an early metal's d and 0.7 for a metal's p."}, "notes": ["Our DFT code projects the states on free atoms' orbitals, made orthogonal by Löwdin's method, and our own script averages over energy, so counts and shares are approximate.", "A shell's centre is the mean energy of the middle 80% of its filled states, over all its element's atoms, and its marks are the means around their 10% and 90% points. Its count includes its share of the bonds, so a formally empty shell has one too.", "Energies are from the valence-band top, and states are counted down to −12 eV, or −17 for I 5p. A shell may have gaps between its marks, so its centre is a mean and needn't be a level. Weight in a distant band can pull a mark far out, and the centre too.", "The shares of the highest filled and the lowest empty state are means over any states that are degenerate with them. Those within 0.3 eV can differ, since a flatter band nearby can outweigh that state.", "These states are calculated without spin–orbit coupling, which would split I 5p.", "The remaining notes are on the crystal's structure and ground state.", "r²SCAN+rVV10 puts Cu's and Ag's filled d levels too high, so such a compound's gap is typically 1 to 2 eV too narrow, and can close.", "With spin–orbit coupling a gap in r²SCAN+rVV10 is usually too narrow, so it needn't be nearer the real one than the gap without."], "caution": "Some of these results are doubtful; see the notes after them.", "structure": {"cell": {"a": 6.576, "c": 13.238}, "sites": [["Na", "2a", 0, 0, 0], ["Li", "2c", 0, 0.5, 0.25], ["Ag", "2b", 0, 0, 0.5], ["Ag", "2d", 0, 0.5, 0.75], ["I", "8g", 0.2325, 0.2442, 0.3669]], "relaxed_in": "r²SCAN+rVV10", "starting_structure": "a calculated one from the Alexandria database"}, "values": {"filled_shells": {"Ag 4d": {"electrons_per_atom": 10.0, "centre_eV": -2.52, "lower_mark_eV": -3.4, "upper_mark_eV": -0.8}, "I 5p": {"electrons_per_atom": 5.6, "centre_eV": -1.82, "lower_mark_eV": -3.3, "upper_mark_eV": -0.4}}, "shares_within_0.3_eV_of_the_valence_band_top_percent": {"I 5p": 70, "Ag 4d": 28, "the rest": 2}, "shares_within_0.3_eV_of_the_conduction_band_bottom_percent": {"I 5p": 7, "the rest": 93}, "shares_of_the_highest_filled_state_percent": {"I 5p": 73, "Ag 4d": 26, "the rest": 1}, "shares_of_the_lowest_empty_state_percent": {"I 5p": 3, "the rest": 97}}, "ground_state": {"method": "r²SCAN+rVV10", "program": "our DFT code", "energy_above_hull_meV_per_atom": 50, "magnetic_order": "none"}, "notes_on_the_results": {"notes": ["The rest of the states lies in shells that aren't named, such as most elements' outer s, or in no orbital, as between the atoms. At the conduction-band bottom it is so large that the named shells are a poor description. Most metals' empty p shells aren't projected on, so their neighbours' counts and shares take in part of that weight."]}, "run_times": {"this_property": ["Our DFT code, r²SCAN+rVV10 single point with density of states (8 atoms, 5×5×5 k-mesh, 10×10×10 k-mesh for the density of states): 26 s on 16 vCPUs (AMD EPYC)."]}}